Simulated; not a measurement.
{"material": "amorphous Ti₈₄Si₉Nb₇ oxide", "nominal_atomic_percent": {"Nb": 2.31, "O": 67.05, "Si": 2.97, "Ti": 27.68}, "how_its_cells_were_made": "The learned potential PET-MAD-S 1.6 cooled 6 melts of about 99 atoms (starting temperature 2800 to 3300 K) at 61 to 72 K/ps, with its pressure corrected to DFT's, to 45% of their starting temperature, and then to 300 K in a few ps. VASP, in r²SCAN+rVV10 without spin, then relaxed each glass's atoms and volume at 0 K. Springs kept the hot anions from pairing. So fast a quench leaves more disorder than a real glass has, and the composition may really crystallise or unmix.", "cell": "Number 2 of 6. One cell's values scatter about the glass's.", "atoms_in_the_cell": {"Nb": 2, "O": 67, "Si": 3, "Ti": 28}, "structure": {"method": "A learned potential's quench, last relaxed in r²SCAN+rVV10 by our DFT code.", "cubic_cell_side_angstrom": 10.378, "positions_angstrom": {"Nb": [[3.52, 8.23, 8.42], [7.32, 2.55, 5.98]], "O": [[7.94, 7.5, 3.44], [7.18, 7.96, 0.72], [1.1, 1.35, 2.97], [4.28, 4.72, 0.96], [3.87, 0.18, 2.04], [10.02, 8.43, 9.96], [9.88, 0.59, 1.28], [7.37, 9.18, 8.72], [0.39, 4.07, 2.19], [0.88, 8.05, 2.75], [8.31, 4.78, 2.51], [1.46, 9.49, 1.02], [2.13, 6.05, 4.78], [3.51, 2.0, 4.36], [2.6, 0.65, 6.5], [1.55, 9.84, 4.45], [4.13, 6.46, 9.2], [9.33, 9.22, 7.16], [1.1, 2.87, 7.75], [6.64, 3.77, 4.33], [4.42, 6.97, 6.95], [2.69, 4.33, 9.13], [7.22, 2.76, 9.82], [2.19, 6.03, 1.9], [4.33, 7.33, 4.23], [0.01, 6.77, 7.84], [2.96, 9.93, 9.24], [0.81, 5.56, 10.24], [6.4, 1.29, 7.64], [5.0, 8.94, 9.94], [0.05, 7.92, 5.36], [10.25, 4.69, 6.58], [1.42, 1.51, 10.11], [2.31, 7.59, 10.02], [9.34, 9.55, 3.58], [2.12, 8.41, 7.09], [5.84, 6.06, 2.44], [10.25, 5.67, 4.22], [8.86, 2.06, 7.15], [4.73, 9.42, 7.3], [9.62, 2.94, 0.48], [9.65, 6.64, 1.61], [6.71, 8.31, 5.53], [4.38, 4.26, 6.11], [5.07, 2.58, 2.59], [0.82, 0.09, 8.12], [7.73, 5.36, 0.26], [3.89, 7.9, 1.66], [9.0, 0.69, 9.34], [5.43, 4.32, 8.67], [7.78, 0.39, 5.69], [4.57, 2.2, 0.1], [3.58, 4.6, 3.5], [0.31, 1.05, 5.79], [5.6, 1.83, 5.34], [2.56, 2.95, 1.6], [6.48, 10.24, 3.25], [7.84, 2.21, 2.35], [1.27, 3.25, 4.78], [6.89, 0.21, 0.5], [7.23, 3.99, 7.03], [9.35, 4.51, 9.0], [2.12, 5.63, 7.26], [7.7, 6.54, 8.21], [3.97, 1.92, 7.95], [8.85, 2.98, 4.69], [4.44, 10.0, 4.91]], "Si": [[4.14, 3.13, 1.36], [6.6, 9.15, 10.18], [7.95, 3.48, 3.35]], "Ti": [[3.44, 9.35, 0.75], [9.75, 7.31, 3.62], [2.17, 1.39, 8.39], [7.55, 4.88, 8.81], [8.13, 0.27, 7.67], [1.85, 1.34, 4.72], [9.06, 7.8, 8.38], [9.53, 4.78, 0.72], [8.12, 1.59, 0.61], [7.61, 9.46, 4.38], [1.59, 4.77, 3.55], [4.89, 0.75, 3.39], [3.95, 5.22, 7.64], [0.82, 4.76, 8.38], [4.08, 6.41, 2.74], [0.82, 2.36, 1.41], [4.69, 3.53, 4.49], [0.85, 9.56, 6.31], [4.53, 0.71, 6.57], [0.77, 6.29, 5.95], [0.86, 7.46, 0.93], [0.51, 9.95, 2.76], [5.56, 2.55, 9.02], [4.95, 8.25, 5.63], [2.91, 5.62, 0.05], [10.31, 2.88, 6.19], [7.43, 6.53, 1.85], [0.21, 10.29, 9.95]]}}, "density": {"method": "The volume that VASP's r²SCAN+rVV10 gave after the learned potential's quench.", "known_error": "It was 4% from the measured density (root mean square) in 45 oxide glasses and dense films.", "g_per_cm3": 3.98}, "thermal_conductivity": {"method": "Calculated by the harmonic theory of Allen and Feldman, in r²SCAN+rVV10 without spin, by our plane-wave PAW DFT code. That relaxed the cell's atoms again at its volume, to 0.003 eV/Å, and found its force constants by perturbation theory, at 500 eV and Γ. They were interpolated to 4×4×4 wavevectors, with the long-ranged forces of the Born charges. A mode's diffusivity sums its couplings to the others by the heat flux, and we gave that sum's delta function a Gaussian's standard deviation of 1.3 meV, which is four spacings of the lower half of the modes. The modes have Bose–Einstein statistics, and the structure is frozen at every temperature. Anharmonicity, the long free paths of sound waves, any electrons' heat and a film's interfaces are left out.", "known_error": "It usually reads low, and it failed its check on films. For about 55 bulk oxide glasses at room temperature, it gave a median 0.8 of the measured value, and 0.65 to 1.1 for eight in ten. About a quarter of those were measured as diffusivities, which we multiplied by our own heat capacities. For 19 oxide and nitride films the median was 0.8 too, but that range was 0.5 to 1.6, and it predicted the changes between one laboratory's films no better than assuming none. In–Zn and In–Ga–Zn oxides read 0.45 to 0.75, and no oxide of Hf or Zr could be checked. Other temperatures are nearly unchecked, and the cold values can be much lower still, as Si₃N₄'s was at 100 K.", "at_300_k_w_per_m_k": 1.23, "along_x_y_and_z_at_300_k_w_per_m_k": [1.13, 1.21, 1.34], "by_temperature_w_per_m_k": {"100 K": 0.52, "150 K": 0.787, "200 K": 0.983, "250 K": 1.12, "300 K": 1.23, "400 K": 1.35, "500 K": 1.42, "600 K": 1.47}}, "dielectric_response": {"method": "Perturbation theory in r²SCAN+rVV10 by our DFT code, on a shifted 2×2×2 mesh, with the ions' part from the harmonic modes at Γ. One soft mode can dominate that part in a cell.", "known_error": "These weren't themselves checked against measurements. In 356 oxide cells both constants were a median 2% above those of a method in VASP, whose static constant erred by about 25% against measured oxides. That one was 1.6 to 1.8 times too high for five of nine films with much La or Zr, and only 0.4 to 0.6 of the four highest measured constants, those of Nb₂O₅, SrTa₂O₆, LaLuO₃ and a bismuth borate.", "electronic_dielectric_constant": 5.52, "static_dielectric_constant": 35.3, "mean_born_charges_e": {"Nb": 6.08, "O": -2.6, "Si": 4.32, "Ti": 5.32}}, "run_times": ["r²SCAN+rVV10 relaxation, perturbation theory with a field and Allen–Feldman sums in our DFT code (100 atoms): 555 s on 16 vCPUs (AMD EPYC)."]}